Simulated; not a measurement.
{"formula": "BaAuZnSn2", "space_group": "I-4m2", "property": "electric field gradients and quadrupole couplings", "method": {"name": "r²SCAN", "program": "dft", "known_error": "These runs use's own PAW data, which differ from the ground state's."}, "notes": ["The gradients are for atoms at rest. Vzz is the tensor's principal value of largest size. A coupling is the size of eQVzz/h, for the isotope's tabulated quadrupole moment Q (Stone, IAEA, INDC(NDS)-0833, 2021).", "Spin–orbit coupling is left out, which can move the gradients at and beside Au and Sn. In our tests it moved some heavy elements' by next to nothing, and Bi's in Bi₂Se₃ by over half."], "caution": "Some of these results are doubtful; see the notes after them.", "structure": {"cell": {"a": 4.813, "c": 11.347}, "sites": [["Ba", "2a", 0, 0, 0], ["Au", "2c", 0, 0.5, 0.25], ["Zn", "2d", 0, 0.5, 0.75], ["Sn", "4e", 0, 0, 0.3713]], "relaxed_in": "r²SCAN", "starting_structure": "a calculated one from the Alexandria database"}, "values": {"sites": {"Ba": {"Vzz_1e21_V_per_m2": 0.77, "asymmetry": 0.0, "isotope": "137Ba", "quadrupole_coupling_size_MHz": 4.4, "highest_NQR_line_MHz": 2.2}, "Au": {"Vzz_1e21_V_per_m2": -9.43, "asymmetry": 0.0, "Vzz_axis": "along c", "isotope": "197Au", "quadrupole_coupling_size_MHz": 125, "highest_NQR_line_MHz": 62.4}, "Zn": {"Vzz_1e21_V_per_m2": -2.82, "asymmetry": 0.0, "isotope": "67Zn", "quadrupole_coupling_size_MHz": 8.33, "highest_NQR_line_MHz": 2.5}, "Sn": {"Vzz_1e21_V_per_m2": 8.14, "asymmetry": 0.33}}}, "ground_state": {"method": "r²SCAN", "program": "dft", "energy_above_hull_meV_per_atom": 28, "magnetic_order": "none"}, "notes_on_the_results": {"notes": ["By Löwdin's projections in the DFT code, Au's d orbitals hold 9.67 electrons, and dxy + dx²−y² − (dxz + dyz)/2 − dz² is 0.00, with z along the axis of Vzz. These counts move charge from anions to cations, so they compare only between sites with like neighbours, and to about 0.03 electron. A positive imbalance makes Vzz more positive, but uneven p orbitals, which aren't counted, often outweigh it.", "The gradient at Au is less sure than the known error says. Those of linear gold(I) were 11 to 38% too small, and those of square-planar gold(III) up to 1.9 mm/s off, most of all where the measured one is near zero.", "At Ba, Zn and Sn, a coarser mesh of k-points may change the gradient by up to a quarter, or by 0.04 × 10²¹ V/m² where it is small."]}, "run_times": {"this_property": ["r²SCAN single point with electric field gradients (5 atoms, 3,200 k-points): 84 s on 4 vCPUs (Intel Xeon).", "r²SCAN single point with electric field gradients on a coarser k-mesh as a check (5 atoms, 1,600 k-points): 31 s on 4 vCPUs (Intel Xeon).", "r²SCAN single point (5 atoms, 600 k-points): 22 s on 4 vCPUs (AMD EPYC).", "Together these used 9.1 vCPU-minutes."]}}